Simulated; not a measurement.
{"formula": "Ge", "space_group": "Fd-3m", "property": "spin–orbit splittings at the band edges", "method": {"name": "r²SCAN with spin–orbit coupling", "program": "dft", "known_error": "In our tests on 11 semiconductors with no atom heavier than tellurium, r²SCAN's split-off energies were typically 5% under the measured ones (in Carrier and Wei, arXiv:cond-mat/0403409), while its gaps are usually too narrow, and its spin splittings have had only one test against measurement (Sakano et al., arXiv:1205.3005)."}, "notes": ["The bands, and so the gap, were made self-consistent with spin–orbit coupling, with no atom moved.", "The crystal has an inversion, which with time reversal keeps every level twofold, so no band's spins are split."], "caution": "The crystal's structure or ground state is in some doubt; see the notes after the results.", "values": {"r²SCAN_gap_without_the_coupling_eV": 0.37, "r²SCAN_gap_with_the_coupling_eV": 0.28, "valence_top_at": "Γ", "conduction_bottom_at": "Γ", "valence_split_off_energy_eV": 0.29, "valence_spin_splitting_meV": 0, "valence_spin_splitting_coefficient_α_eV_Å": 0, "conduction_spin_splitting_meV": 0, "conduction_spin_splitting_coefficient_α_eV_Å": 0}, "structure": {"origin_choice": 2, "cell": {"a": 5.673}, "sites": [["Ge", "8a", 0.125, 0.125, 0.125]], "relaxed_in": "r²SCAN", "starting_structure": "a measured one from the Crystallography Open Database"}, "measured": ["The measured spin–orbit splitting of the valence-band top is 0.29 eV (quoted by Tesch et al., arXiv:1801.00549, 2018).", "A measured gap includes the effects of vibrations and of spin–orbit coupling, which usually narrow it, and an optical one is lower again by the exciton's binding. Where the gap is indirect, a value that isn't said to be direct or indirect may be the lowest direct gap."], "ground_state": {"method": "r²SCAN", "program": "dft", "energy_above_hull_meV_per_atom": 0, "magnetic_order": "none"}, "notes_on_the_results": {"notes": ["Without the coupling, the valence edge at Γ is a threefold level. With it, the edge there is fourfold, counting spins, and a twofold level lies 287 meV lower, which is the split-off energy.", "Without the coupling, the conduction edge isn't a threefold level that lies clear of the other bands, so it gets no split-off energy.", "The remaining notes are on the crystal's structure and ground state.", "In r²SCAN, a gap as narrow as this crystal's is often half the real one, or less."]}, "run_times": {"this_property": ["r²SCAN+SOC single point with band energies (2 atoms, 7×7×7 k-mesh, with a search for the band edges): 6 s on 4 vCPUs (Intel Xeon)."]}}